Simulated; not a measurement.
{"formula": "Bi2O2(SeO3)", "space_group": "Aem2", "property": "core-level binding energy in X-ray photoemission", "of": {"line": "O 1s"}, "method": {"name": "HSE06 without the valence electrons' spin–orbit coupling, with a core electron taken out of one atom in a supercell of 64 atoms, and the valence electrons relaxed (ΔSCF)", "program": "dft", "known_error": "In our tests without moments, this calculation in HSE06 missed 25 measured lines of B to Ti by 0.45 eV on average, mostly on the low side."}, "notes": ["The hole leaves the supercell charged. The DFT code adds 0.42 eV for its periodic images, with the electrons' permittivity of 4.5 to 5.1 that it gives in r²SCAN.", "Counted from the valence band's top, an energy tells as much of that top as of the atom's charge, and a spectrum that is counted from the Fermi level would lie higher.", "The sites of O are numbered as the structure lists them, and a value without a site is the mean over its atoms.", "The energies are the calculation's own, with no measured line to set their scale. In the supercell, the DFT code's search for a lower state of the electrons was off. Satellites, vibrations and surfaces are left out.", "The remaining notes are on the crystal's structure and ground state.", "Without spin–orbit coupling, a wide gap in r²SCAN+rVV10 of an oxide of Bi is typically within about 10% of the measured edge of absorption.", "With spin–orbit coupling a gap in r²SCAN+rVV10 is usually too narrow, so it needn't be nearer the real one than the gap without."], "caution": "The crystal's structure or ground state is in some doubt; see the notes after the results.", "values": {"binding_energy_from_the_valence_band_top_eV": 527.35, "binding_energy_from_the_valence_band_top_by_site_eV": {"O1": 526.86, "O2": 526.6, "O3": 526.86, "O4": 527.64, "O5": 527.75, "O6": 527.75}, "counted_from": "the valence band's top"}, "structure": {"cell": {"a": 11.324, "b": 16.244, "c": 5.475}, "sites": [["Bi", "4c", 0.1193, 0.25, 0], ["Bi", "4c", 0.379, 0.25, 0.4682], ["Bi", "8d", 0.1113, 0.0851, 0.4653], ["Se", "8d", 0.3599, 0.0852, 0.9533], ["O", "4a", 0, 0, 0.2499], ["O", "4c", 0.2045, 0.25, 0.3635], ["O", "8d", 0.0109, 0.1625, 0.1958], ["O", "8d", 0.2301, 0.0548, 0.0796], ["O", "8d", 0.3029, 0.1565, 0.7525], ["O", "8d", 0.4221, 0.1452, 0.1732]], "relaxed_in": "r²SCAN+rVV10", "starting_structure": "a measured one from the Crystallography Open Database"}, "ground_state": {"method": "r²SCAN+rVV10", "program": "dft", "energy_above_hull_meV_per_atom": 0, "magnetic_order": "none"}, "notes_on_the_results": {"notes": ["The same calculation in plain r²SCAN gives a mean of 528.53 eV. Part of that difference is the core's own, and alike in all of the element's crystals.", "The remaining notes are on the crystal's structure and ground state.", "The ground state's band edges weren't searched for again with spin–orbit coupling, so its gap with that may be too wide."]}, "run_times": {"this_property": ["HSE06 single point (32 atoms, 8 k-points): 31 s on 16 vCPUs (AMD EPYC).", "r²SCAN DFPT permittivity and Born charges with their ground state (32 atoms, 24 k-points, further k-points of its own for the field's response): 43 s on 16 vCPUs (AMD EPYC).", "pydefect, image-charge correction: 2 s on 4 vCPUs (Intel Xeon).", "HSE06 ΔSCF core-level binding energy from a ground state and a spin-polarised core-hole run, 6 runs (64 atoms, 4 k-points): 13 to 21 min each on 32 vCPUs, summing to 96 min.", "r²SCAN+rVV10 single point (32 atoms, 8 k-points): 20 s on 4 vCPUs (AMD EPYC).", "r²SCAN single point (32 atoms, 8 k-points): 11 s on 4 vCPUs (AMD EPYC).", "r²SCAN ΔSCF core-level binding energy from a ground state and a spin-polarised core-hole run, 6 runs (64 atoms, 4 k-points): 37 to 57 s each on 16 vCPUs (AMD EPYC), summing to 5.0 min.", "Together these used 53 vCPU-hours."]}}